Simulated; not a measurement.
{"formula": "Y2ScMgO", "space_group": "P4/mmm", "property": "orbital make-up of the electronic states", "method": {"name": "r²SCAN, with Löwdin's projections of the states", "program": "our DFT code", "known_error": "In our tests on 61 crystals, our DFT code and VASP agreed within 0.05 eV on a centre and 1 point on a share nine times in ten, but another choice of orbitals often changes a share by 10 to 60% of itself, and typically moves a centre by 0.1 eV, or by 0.3 for an early metal's d and 0.7 for a metal's p."}, "notes": ["Our DFT code projects the states on free atoms' orbitals, made orthogonal by Löwdin's method, and our own script averages over energy, so counts and shares are approximate.", "A shell's centre is the mean energy of the middle 80% of its filled states, over all its element's atoms, and its marks are the means around their 10% and 90% points. Its count includes its share of the bonds, so a formally empty shell has one too.", "What a shell has below the lowest energy that is counted, as in the 2s bands of N, O and F, is left out, so its count can be short.", "Energies are from the Fermi level, and states are counted down to −12 eV. A shell may have gaps between its marks, so its centre is a mean and needn't be a level. Weight in a distant band can pull a mark far out, and the centre too.", "Densities of states are of both spins, and are converged to about 5%, except beside narrow peaks and in dips. Those at the Fermi level are averaged over about 0.1 eV, so beside a steep edge they take in its tail.", "The rest of the states lies in shells that aren't named, such as most elements' outer s, or in no orbital, as between the atoms. Most metals' empty p shells aren't projected on, so their neighbours' counts and shares take in part of that weight.", "The d shells of Y and Sc are wide enough to take in part of the neighbours' states, so their weight in the filled states and at the Fermi level can be too high."], "values": {"filled_shells": {"Y 4d": {"electrons_per_atom": 2.3, "centre_eV": -1.39, "lower_mark_eV": -5.3, "upper_mark_eV": -0.2}, "Sc 3d": {"electrons_per_atom": 1.8, "centre_eV": -1.45, "lower_mark_eV": -5.9, "upper_mark_eV": -0.2}, "O 2p": {"electrons_per_atom": 4.9, "centre_eV": -6.32, "lower_mark_eV": -6.9, "upper_mark_eV": -5.7}}, "states_at_the_fermi_level_per_eV_per_atom": 0.76, "mean_states_per_eV_per_atom_in_ranges_from_the_fermi_level": {"−1.5 to 0 eV": 0.71, "−0.3 to 0 eV": 0.76, "0 to 0.3 eV": 0.76, "0 to 1.5 eV": 0.87}, "shares_at_the_fermi_level_percent": {"Y 4d": 57, "Sc 3d": 31, "O 2p": 1, "the rest": 11}, "states_at_the_fermi_level_per_eV_per_atom_of_its_element": {"Y 4d": 1.07, "Sc 3d": 1.19, "O 2p": 0.034}}, "structure": {"cell": {"a": 4.87, "c": 4.442}, "sites": [["Y", "2e", 0, 0.5, 0.5], ["Sc", "1a", 0, 0, 0], ["Mg", "1c", 0.5, 0.5, 0], ["O", "1b", 0, 0, 0.5]], "relaxed_in": "r²SCAN", "starting_structure": "a calculated one from the Alexandria database"}, "ground_state": {"method": "r²SCAN", "program": "our DFT code", "energy_above_hull_meV_per_atom": 35, "magnetic_order": "none"}, "notes_on_the_results": {"notes": ["Within 1.5 eV of the Fermi level the density of states, per eV and atom and averaged over about 0.1 eV, is highest (1.55) at +1.20 eV. Within 1.5 eV of the Fermi level it is lowest (0.52) at +0.85 eV."]}, "run_times": {"this_property": ["Our DFT code, r²SCAN single point with density of states (5 atoms, 392 k-points, 2,940-point k-mesh for the density of states): 24 s on 4 vCPUs (AMD EPYC)."]}}